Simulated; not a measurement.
{"formula": "CrRh", "space_group": "Cmmm", "property": "electric field gradients and quadrupole couplings", "method": {"name": "r²SCAN", "program": "dft", "known_error": "In our tests on 74 crystals, none a known magnet or with a U, 83 quadrupole couplings lay typically 10% from the measured ones, but small ones can be far off, and in four salts with nearly degenerate d orbitals Fe's Mössbauer splittings were mostly 1.6 to 3 times too large."}, "notes": ["The gradients are for atoms at rest. Vzz is the tensor's principal value of largest size. A coupling is the size of eQVzz/h, for the isotope's tabulated quadrupole moment Q (Stone, IAEA, INDC(NDS)-0833, 2021).", "The gradients are those of the magnetic state, whose order, uneven filling of the orbitals or slight distortion can give a site a gradient or an asymmetry that the structure's symmetry forbids. Where it makes a site's atoms differ, the largest is given. An NQR line leaves out the hyperfine field of that order, which would split it.", "The remaining notes are on the crystal's structure and ground state.", "r²SCAN can give a metal moments that are too large, or that the real one lacks, and can choose the wrong order.", "r²SCAN's large moments on Cr made several metals' volumes over 5% too large in our tests."], "caution": "Some of these results are doubtful; see the notes after them.", "values": {"sites": {"Cr": {"Vzz_1e21_V_per_m2": 0.52, "asymmetry": 0.77, "Vzz_axis": "along b", "isotope": "53Cr", "quadrupole_coupling_size_MHz": 1.88, "highest_NQR_line_MHz": 1.03}, "Rh": {"Vzz_1e21_V_per_m2": -1.78, "asymmetry": 0.35}}}, "structure": {"cell": {"a": 5.892, "b": 6.646, "c": 2.758}, "sites": [["Cr", "4g", 0.2082, 0, 0], ["Rh", "4j", 0, 0.289, 0.5]], "relaxed_in": "r²SCAN", "starting_structure": "a calculated one from the Alexandria database"}, "ground_state": {"method": "r²SCAN", "program": "dft", "energy_above_hull_meV_per_atom": 0, "magnetic_order": "antiferromagnetic"}, "notes_on_the_results": {"notes": ["By Löwdin's projections, Cr's d orbitals hold 4.95 electrons, and dxy + dx²−y² − (dxz + dyz)/2 − dz² is +0.08, with z along the axis of Vzz. These counts move charge from anions to cations, so they compare only between sites with like neighbours, and to about 0.03 electron. A positive imbalance makes Vzz more positive, but uneven p orbitals, which aren't counted, often outweigh it.", "At Rh, a coarser mesh of k-points may change the gradient by up to a quarter, or by 0.04 × 10²¹ V/m² where it is small."]}, "run_times": {"this_property": ["r²SCAN single point with electric field gradients, 2 runs (8 atoms, spin-polarised): 43 s (12×12×12 k-mesh) and 97 s (4,000 k-points) on 16 vCPUs (AMD EPYC).", "r²SCAN single point (8 atoms, 864 k-points, spin-polarised): 29 s on 16 vCPUs (AMD EPYC).", "Together these used 45 vCPU-minutes."]}}